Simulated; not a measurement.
{"formula": "Ca3PtSi3", "space_group": "C2/m", "property": "relaxed structure and formation energy", "method": {"name": "r²SCAN", "program": "dft", "known_error": "On alloys and other crystals with few anions or none in our tests, it missed measured formation enthalpies by 0.05 eV per atom and volumes by 1.5% on average. Its competing phases and elements may have used any of our builds. Put on one zero, their energies agreed within 0.13 meV per atom in nine of ten, but about one magnetic run in fifty ended in another state."}, "notes": ["The values with spin–orbit coupling rest on a further run, with no atom moved. All the others leave it out.", "The hull is built from a list of measured and predicted phases of these elements, in the same method. Most of those were relaxed by a learned potential and then loosely by DFT, which in a few left the potential's cell as it was.", "In our tests the cohesive energies of 22 transition metals missed by 0.4 eV per atom on average, and a compound carries its elements' errors in proportion.", "The states at the Fermi level are averaged over about 0.1 eV.", "A label such as Ca1 counts that element's sites, in the structure's order.", "The formation energy is relative to fcc Ca, fcc Pt and diamond Si.", "Our list of phases has no other structure of this formula, so none was compared."], "values": {"formation_energy_eV_per_atom": -0.788, "energy_above_hull_meV_per_atom": 19, "cohesive_energy_eV_per_atom": 4.49, "band_gap_eV": 0.0, "states_at_fermi_level_per_eV_per_atom": 0.29, "unenhanced_sommerfeld_coefficient_mJ_per_K2_per_mol_of_atoms": 0.67, "density_g_per_cm3": 4.41, "volume_Å3_per_atom": 21.5, "magnetic_order": "none", "formation_energy_with_spin_orbit_eV_per_atom": -0.783, "band_gap_with_spin_orbit_eV": 0.0, "states_at_fermi_level_with_spin_orbit_per_eV_per_atom": 0.28, "dimensions_of_bonding": 3, "is_polar": false, "nearest_neighbours_Å": {"Si–Si": 2.43, "Pt–Si": 2.49, "Ca–Si": 3.02}, "neighbours": {"Ca1": "7 Si at 3.02 to 3.29 Å, 4 Pt (1 at 3.05, 2 at 3.14 and 1 at 3.15 Å) and 4 Ca (1 at 3.59, 1 at 3.68 and 2 at 3.69 Å)", "Ca2": "7 Si (2 at 3.07, 4 at 3.08 and 1 at 3.11 Å) and 6 Ca at 3.56 to 3.78 Å", "Ca3": "6 Si at 3.02 to 3.16 Å, 2 Pt at 3.16 Å and 6 Ca at 3.56 to 3.77 Å", "Pt": "4 Si (2 at 2.49, 1 at 2.52 and 1 at 2.67 Å) and 6 Ca at 3.05 to 3.16 Å", "Si1": "3 Pt (2 at 2.49 and 1 at 2.67 Å), 1 Si at 2.72 Å and 6 Ca (3 at 3.02, 1 at 3.26 and 2 at 3.29 Å)", "Si2": "2 Si at 2.43 and 2.44 Å (111° apart) and 7 Ca (4 at 3.07, 2 at 3.08 and 1 at 3.11 Å)", "Si3": "1 Si at 2.44 Å, 1 Pt at 2.52 Å (Si–Si–Pt 114°) and 7 Ca at 3.04 to 3.16 Å"}, "shortest_distances_of_other_pairs_Å": {"Pt–Pt": 3.65}, "lowest_mixture_of_other_formulas": [{"formula": "CaSi", "space_group": "Cmcm", "share_of_atoms": 0.571, "formation_energy_eV_per_atom": -0.609, "structure_is_from": "the Materials Project"}, {"formula": "CaPtSi", "space_group": "P2_13", "share_of_atoms": 0.429, "formation_energy_eV_per_atom": -1.071, "structure_is_from": "the Materials Project"}], "energy_above_that_mixture_meV_per_atom": 19}, "structure": {"cell": {"a": 10.578, "b": 4.366, "c": 13.96, "beta": 111.01}, "sites": [["Ca", "4i", 0.0321, 0, 0.379], ["Ca", "4i", 0.103, 0, 0.9221], ["Ca", "4i", 0.248, 0, 0.2306], ["Pt", "4i", 0.2477, 0, 0.6042], ["Si", "4i", 0.3624, 0, 0.4624], ["Si", "4i", 0.3979, 0, 0.9237], ["Si", "4i", 0.4524, 0, 0.7682]], "relaxed_in": "r²SCAN", "before_relaxation": {"source": "a calculated one from the Alexandria database", "space_group": "C2/m", "cell": {"a": 10.608, "b": 4.379, "c": 13.985, "beta": 110.99}, "sites": [["Ca", "4i", 0.0317, 0, 0.3785], ["Ca", "4i", 0.1035, 0, 0.9222], ["Ca", "4i", 0.2481, 0, 0.2303], ["Pt", "4i", 0.248, 0, 0.6042], ["Si", "4i", 0.3638, 0, 0.4629], ["Si", "4i", 0.3977, 0, 0.9239], ["Si", "4i", 0.453, 0, 0.7684]]}}, "notes_on_the_results": {"notes": ["DFT reaches this structure both by itself and after a learned potential has taken the relaxation's first steps. No distortion of lower symmetry was looked for, except any that an order of spins or orbitals brings, so the crystal may be unstable against one.", "No moments survive from a start with parallel spins.", "Its electrons could fill whole bands, but these overlap the next by at least 1.47 eV."]}, "run_times": {"relaxation_and_ground_state": ["The learned potential PET-MAD, first guess at the structure, which DFT may not use (14 atoms): 11 s on 4 vCPUs (AMD EPYC).", "r²SCAN single point, 3 runs (14 atoms): from 22 s (120 k-points, light settings) to 24 s (36 k-points, spin-polarised) on 4 vCPUs (AMD EPYC), summing to 70 s.", "r²SCAN single point, 2 runs (14 atoms): 10 s (120 k-points, spin-polarised, light settings) and 11 s (288 k-points) on 16 vCPUs (AMD EPYC).", "r²SCAN relaxation, 2 runs (14 atoms): 9 s (54 k-points, 6 steps) and 18 s (144 k-points, 8 steps) on 16 vCPUs (AMD EPYC).", "r²SCAN single point with band energies (14 atoms, 144 k-points, bands at 236 k-points): 23 s on 16 vCPUs (AMD EPYC).", "r²SCAN single point with density of states (14 atoms, 98 k-points, 784-point k-mesh for the density of states): 14 s on 16 vCPUs (AMD EPYC).", "r²SCAN+SOC single point with density of states (14 atoms, 98 k-points, 784-point k-mesh for the density of states): 65 s on 16 vCPUs (AMD EPYC).", "Together these used 45 vCPU-minutes."]}}